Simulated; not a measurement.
{"formula": "SrPb2PuO6", "space_group": "C2/m", "property": "relaxed structure and formation energy", "method": {"name": "r²SCAN", "program": "dft", "known_error": "On compounds of Pa to Cm in our tests, with or without rVV10, it missed over 50 measured formation enthalpies by 0.07 to 0.08 eV per atom and 147 volumes by 2.2% on average."}, "notes": ["A learned potential took the relaxation's first steps, and DFT finished it. No distortion of lower symmetry was looked for, except any that an order of spins or orbitals brings, so the crystal may be unstable against one.", "The values with spin–orbit coupling rest on a further run, with no atom moved and the spins started along c. All the others leave it out. With Pa to Cm we haven't tested the coupling's effect on the formation energy against measurement, and it can differ much between functionals and between programs.", "The hull is built from a list of measured and predicted phases of these elements, in the same method. Most of those were relaxed by a learned potential and then loosely by DFT, which in a few left the potential's cell as it was.", "In our tests the cohesive energies of Th to Cm missed by up to 1 eV per atom.", "Without spin–orbit coupling, which lowers free atoms of Tl, Pb, Bi and Po, the cohesive energy is too high.", "The density takes Pu's mass number as 244.", "A label such as O1 counts that element's sites, in the structure's order.", "The formation energy is relative to fcc Sr (ferromagnetic in r²SCAN, unlike the real metal; the moments lower that metal by about 8 meV per Sr atom), fcc Pb, distorted δ-Pu (not its usual form, antiferromagnetic in r²SCAN, unlike the real metal) and O₂ molecules.", "Our list of phases has no other structure of this formula, so none was compared.", "A partly filled 5f shell has several states in r²SCAN, and a calculation can end in one that is up to 0.1 eV per atom above the lowest, with another gap and another ranking of the magnetic orders.", "The moments on plutonium are the spins alone, without the orbital moment, which opposes the spin and is usually as large or larger. The real moments on plutonium, and their order, may be quite different, or they may vanish.", "Plutonium has no stable isotope, so this crystal is radioactive.", "r²SCAN can choose the wrong magnetic order, or give one to a crystal that really has none."], "caution": "Some of these results are doubtful; see the notes after them.", "structure": {"cell": {"a": 10.511, "b": 6.014, "c": 6.609, "beta": 124.97}, "sites": [["Sr", "2a", 0, 0, 0], ["Pb", "4i", 0.2437, 0, 0.6722], ["Pu", "2d", 0, 0.5, 0.5], ["O", "4i", 0.2973, 0, 0.2132], ["O", "8j", 0.0803, 0.2534, 0.352]], "relaxed_in": "r²SCAN", "before_relaxation": {"source": "a calculated one from the Alexandria database", "space_group": "C2/m", "cell": {"a": 10.561, "b": 6.092, "c": 6.601, "beta": 124.38}, "sites": [["Sr", "2a", 0, 0, 0], ["Pb", "4i", 0.2431, 0, 0.6738], ["Pu", "2d", 0, 0.5, 0.5], ["O", "4i", 0.2963, 0, 0.2067], ["O", "8j", 0.0774, 0.2552, 0.3496]]}}, "values": {"formation_energy_eV_per_atom": -2.257, "energy_above_hull_meV_per_atom": 61, "cohesive_energy_eV_per_atom": 5.03, "band_gap_eV": 1.12, "gap_is_direct": false, "least_direct_gap_eV": 1.21, "density_g_per_cm3": 8.17, "volume_Å3_per_atom": 17.12, "magnetic_order": "ferromagnetic", "kind_of_order_is_decided_in_this_method": false, "net_moment_μB_per_formula_unit": 2.0, "formation_energy_with_spin_orbit_eV_per_atom": -2.249, "band_gap_with_spin_orbit_eV": 1.05, "dimensions_of_bonding": 3, "is_polar": false, "nearest_neighbours_Å": {"Pu–O": 1.87, "Pb–O": 2.36, "Sr–O": 2.49}, "neighbours": {"Sr": "6 O (4 at 2.49 and 2 at 2.59 Å) [SrO₆ octahedron, angles 76 to 104°]", "Pb": "4 O (2 at 2.36 and 2 at 2.45 Å) [PbO₄, all to one side, with angles of 75, 80 and 121°]", "Pu": "6 O (2 at 1.87 and 4 at 2.19 Å, the nearest two 180° apart) [PuO₆ octahedron, uneven bonds, angles 85 to 95°]", "O1": "1 Pu at 1.87 Å and 1 Sr at 2.59 Å", "O2": "1 Pu at 2.19 Å, 2 Pb at 2.36 and 2.45 Å and 1 Sr at 2.49 Å"}, "shortest_distances_of_other_pairs_Å": {"Pb–Pu": 3.47, "Sr–Pb": 3.64, "Pb–Pb": 3.82}, "lowest_mixture_of_other_formulas": [{"formula": "Sr5Pu5O18", "space_group": "P-1", "share_of_atoms": 0.56, "formation_energy_eV_per_atom": -3.2, "structure_is_by_analogy": true}, {"formula": "Pb3O4", "space_group": "P4_2/mbc", "share_of_atoms": 0.28, "formation_energy_eV_per_atom": -1.166, "structure_is_from": "the Materials Project"}, {"formula": "PbO", "space_group": "P4/nmm", "share_of_atoms": 0.16, "formation_energy_eV_per_atom": -1.248, "structure_is_from": "the Materials Project"}], "energy_above_that_mixture_meV_per_atom": 61}, "notes_on_the_results": {"notes": ["Another state ties with parallel spins, which are shown by convention.", "The lowest orders that were compared lie within 1 meV per magnetic atom of each other, so in this method the crystal would order only below about 10 K, if at all, unless other pairs of spins couple more strongly.", "Through its 6 O, Sr shares edges with 2 Pb, and corners with 4 Pb and 6 Pu. Through its 4 O, Pb shares edges with 1 Sr, 2 Pb and 1 Pu, and corners with 2 Sr and 2 Pu. Through its 6 O, Pu shares edges with 2 Pb, and corners with 6 Sr and 4 Pb.", "The magnetic order is undecided, since the lowest states are too close to rank with confidence.", "The gap depends on the order: in r²SCAN and on the same k-points, another state, with opposed spins and no net moment, has a gap that is 0.12 eV wider.", "The band gap is indirect, from Γ to the zone-boundary point k = (0.5, 0.5, 0). Both edges of the gap belong to the majority spin. The least direct gap within one spin lies at the zone-boundary point k = (0, 0, 0.5). r²SCAN puts the filled 5f levels of plutonium too high and the empty ones too low, so the real gap may be much wider than r²SCAN's, as it was by 1.5 to 2 eV in our tests of three dioxides. Here k is in the reciprocal axes of the conventional cell.", "Spin–orbit coupling changes the gap by at most a third, and on average narrows the direct gaps by under a third of the least one, so the bands are taken not to be inverted by it."]}, "run_times": {"relaxation_and_ground_state": ["The learned potential PET-OMat, first guess at the structure, which DFT may not use (10 atoms): 11 s on 4 vCPUs (AMD EPYC).", "r²SCAN single point, 9 runs: from 7 s (10 atoms, 48 k-points, spin-polarised, light settings) to 75 s (20 atoms, 24 k-points, spin-polarised, light settings) on 4 vCPUs, summing to 4.0 min.", "r²SCAN single point, 10 runs (spin-polarised): from 14 s to 54 s (both of those: 20 atoms, 24 k-points, light settings) on 16 vCPUs (Intel Xeon), summing to 5.2 min.", "r²SCAN relaxation (10 atoms, 60 k-points, spin-polarised, 7 steps): 36 s on 16 vCPUs (Intel Xeon).", "r²SCAN single point with band energies, 2 runs (10 atoms, 6×6×6 k-mesh, spin-polarised): 35 s (bands at 106 k-points) and 39 s (bands at 42 k-points) on 16 vCPUs (Intel Xeon).", "r²SCAN single point with band energies (10 atoms, 45 k-points, bands at 14 k-points, spin-polarised): 16 s on 4 vCPUs (AMD EPYC).", "r²SCAN+SOC single point with band energies, 2 runs (10 atoms, 45 k-points): 46 s (bands at 14 k-points) and 2.5 min (with a search for the band edges over many further k-points) on 16 vCPUs (Intel Xeon).", "Together these used 3.0 vCPU-hours."]}}